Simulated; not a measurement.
{"formula": "YPt4Zn", "space_group": "F-43m", "property": "plasma frequency and Fermi velocity", "method": {"name": "r²SCAN", "program": "The DFT code and BoltzTraP2 26.3.1", "known_error": "In our tests on 28 metals, its plasma frequencies missed the measured ones by 13% in the median and were mostly too high, most of all in the magnets Fe and FeSn, at 1.7 and 2.6 times the measured."}, "notes": ["BoltzTraP2 interpolated the bands from 73 irreducible k-points. The sums over the Fermi surface are at 300 K, without spin–orbit coupling. The plasma frequency is Drude's, unscreened. All electrons are taken to have one mean free path λ, which isn't calculated. Correlations that make electrons heavier are left out."], "structure": {"cell": {"a": 7.502}, "sites": [["Y", "4a", 0, 0, 0], ["Pt", "16e", 0.6243, 0.6243, 0.6243], ["Zn", "4c", 0.25, 0.25, 0.25]], "relaxed_in": "r²SCAN", "starting_structure": "a calculated one from the Alexandria database"}, "values": {"plasma_frequency_eV": 4.28, "rms_fermi_velocity_1e5_m_per_s": 6.08, "resistivity_times_mean_free_path_1e-16_ohm_m2": 16.7}, "ground_state": {"method": "r²SCAN", "program": "dft", "energy_above_hull_meV_per_atom": 101, "magnetic_order": "none"}, "notes_on_the_results": {"notes": ["On their own k-mesh, these sums have 0.33 states per eV and atom at the Fermi level."]}, "run_times": {"this_property": ["r²SCAN single point with band energies, 3 runs (6 atoms, 432 k-points): from 10 s (bands at 35 k-points) to 35 s (bands at 320 k-points) on 4 vCPUs, summing to 58 s.", "BoltzTraP2, band interpolation and Boltzmann transport, 2 runs (6 atoms, 6 bands): 9 s (35 irreducible k-points) and 11 s (73 irreducible k-points) on 4 vCPUs (Intel Xeon).", "Together these used 5.2 vCPU-minutes."]}}